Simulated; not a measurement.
{"formula": "AgIn0.5Ga0.5Te2", "space_group": "I-42d", "property": "random alloy", "of": {"alloy": "AgIn1-xGaxTe2", "x": 0.5}, "method": {"name": "r²SCAN+rVV10 on a special quasirandom cell of 80 atoms, at 0 K and without the entropy of mixing; the gap is HSE06's without spin–orbit coupling, self-consistent on one k-point, plus what a dense mesh adds in the end members, and with degenerate band edges averaged", "program": "The DFT code, and icet 4.0 for the arrangement", "known_error": "In our tests on 14 alloys of tetrahedral semiconductors, the gap (with spin–orbit coupling, where that was calculated) was on average 0.2 eV narrower than the measured one (mostly at low temperature); outside the nitrides the bowing was on average 0.1 eV off, and usually too small; and six alloys' interaction parameters lay on average 0.03 eV from those fitted to phase diagrams, usually above."}, "notes": ["The gap with spin–orbit coupling is HSE06's, less the 0.18 eV that the coupling takes from the end members' gaps in r²SCAN+rVV10, in proportion.", "The distances are means over each shared site's 4 nearest atoms.", "The formation energy is relative to fcc Ag, α-Ga, fcc In and trigonal Te."], "structure": {"cell": {"a": 6.398, "c": 12.411}, "sites": [["Ag", "4a", 0, 0, 0], [{"In": 0.5, "Ga": 0.5}, "4b", 0, 0, 0.5], ["Te", "8d", 0.2568, 0.25, 0.125]], "relaxed_in": "r²SCAN+rVV10", "starting_structure": "one between the relaxed AgInTe2 and AgGaTe2, both begun in the structure of AgInTe2, which is a measured one from the Crystallography Open Database"}, "values": {"band_gap_eV": 1.09, "band_gap_with_spin_orbit_eV": 0.91, "gap_type": "direct", "valence_top_at": "Γ", "conduction_bottom_at": "Γ", "bowing_at_this_x_eV": 0.11, "end_members_gaps_in_this_structure_eV": {"AgInTe2": 0.99, "AgGaTe2": 1.25}, "mixing_energy_meV_per_atom": 3.0, "interaction_parameter_eV_per_shared_site": 0.048, "formation_energy_eV_per_atom": -0.31, "density_g_per_cm3": 5.95, "volume_Å3_per_atom": 31.75, "volume_above_vegards_law_percent": 0.0, "mean_nearest_neighbour_distances_Å": {"In–Te": 2.8, "Ga–Te": 2.64}}, "measured": ["Measured on AgGa0.5In0.5Te2 (alloy, I-42d): band gap 1.12 eV (film, 295 K, optical absorption edge).", "Measured on AgGa0.5In0.5Te2 (alloy, I-42d): band gap 1.14 eV (film, optical absorption)."], "ground_state": {"method": "r²SCAN+rVV10", "program": "dft", "energy_above_hull_meV_per_atom": 3}, "notes_on_the_results": {"notes": ["The structure is the supercell's average, in AgInTe2's symmetry, and the atoms lie up to 0.18 Å from its sites. A learned potential took the relaxation's first steps, and DFT finished it.", "Another structure of this formula, one from the Materials Project in space group I-4, lies 1 meV per atom below the crystal, which counts as a tie, and has nearly the same volume."]}, "run_times": {"this_property": ["r²SCAN+rVV10 single point, 4 runs (8 atoms): from 6 s (32 k-points, spin-polarised) to 13 s (128 k-points) on 4 vCPUs, summing to 37 s.", "r²SCAN+rVV10 relaxation (8 atoms, 75 k-points, 4 steps): 10 s on 4 vCPUs (AMD EPYC 9R45).", "r²SCAN+rVV10 single point with band energies, 2 runs (8 atoms, 5×5×5 k-mesh): 11 s (bands at 3 k-points) and 65 s (bands at 61 k-points) on 4 vCPUs.", "r²SCAN+rVV10+SOC single point with band energies, 2 runs (8 atoms, 75 k-points): 10 s (bands at 9 k-points) and 49 s (with a search for the band edges over many further k-points) on 16 vCPUs.", "The learned potential PET-MAD, first guess at the structure, which DFT may not use (8 atoms): 14 s on 4 vCPUs (AMD EPYC).", "r²SCAN+rVV10 single point, 5 runs (8 atoms): from 9 s (147 k-points) to 17 s (80 k-points) on 4 vCPUs (AMD EPYC), summing to 66 s.", "r²SCAN+rVV10 relaxation (8 atoms, 75 k-points, 5 steps): 14 s on 4 vCPUs (AMD EPYC).", "r²SCAN+rVV10 relaxation (80 atoms, 2×2×2 k-mesh, 5 steps): 2.0 min on 16 vCPUs (AMD EPYC).", "r²SCAN+rVV10 single point with band energies, 4 runs (8 atoms): from 7 s (10 k-points, bands at 2 k-points) to 22 s (5×5×5 k-mesh, bands at 61 k-points) on 4 vCPUs (AMD EPYC), summing to 45 s.", "r²SCAN+rVV10 single point with band energies (80 atoms, 1 k-point, bands at 1 k-point): 26 s on 16 vCPUs (AMD EPYC).", "The learned potential PET-MAD, relaxations of the shaken end members, with the choice of their supercell (80 atoms): 46 s on 4 vCPUs (AMD EPYC).", "HSE06 single point with band energies, 4 runs (8 atoms, bands at 2 k-points): from 20 s (75 k-points) to 22 s (10 k-points) on 16 vCPUs (AMD EPYC), summing to 85 s.", "icet and the learned potential PET-MAD, search for a special quasirandom structure, and its relaxation to start DFT from (80 atoms): 49 s on 4 vCPUs (AMD EPYC).", "r²SCAN+rVV10+SOC single point with band energies, 2 runs (8 atoms, 10 k-points, bands at 2 k-points): 21 to 22 s each on 4 vCPUs (AMD EPYC).", "HSE06 single point with unfolded bands (80 atoms, 1 k-point, bands at 1 k-point): 21 min on 32 vCPUs (AMD EPYC).", "Together these used 13 vCPU-hours.", "Of these, the runs added for a random alloy's supercell (methods run: r²SCAN+rVV10, a learned potential, HSE06, r²SCAN+rVV10+SOC) used 13 vCPU-hours.", "A calculation may also rest on runs that weren't added for it.", "Its runs, timed or not, include those on its pure end members."]}}